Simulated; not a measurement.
{"formula": "MnScCl5", "space_group": "C2/c", "property": "magnetic ground state among collinear orders", "method": {"name": "r²SCAN+U+rVV10 (U = 1.7 eV on Mn)", "program": "dft", "known_error": "On oxides and halides with a U in our tests, it told rightly whether a magnet has a net moment or is an antiferromagnet in 158 of 184, missed measured ordered moments by 0.3 μB on average, and gave an order to 10 of 11 that really have none. Its competing phases and elements may have used any of our builds. Put on one zero, their energies agreed within 0.13 meV per atom in nine of ten, but about one magnetic run in fifty ended in another state."}, "notes": ["The moments are spins alone, and a site's is that within a sphere whose radius is about 0.4 of its atom's shortest bond.", "In our tests on five chlorides and bromides, the gap in r²SCAN with a U was up to 1.5 eV too narrow."], "caution": "Some of these results are doubtful; see the notes after them.", "structure": {"cell": {"a": 9.715, "b": 8.889, "c": 9.856, "beta": 119.89}, "sites": [["Mn", "4e", 0, 0.1428, 0.25], ["Sc", "4c", 0.25, 0.25, 0], ["Cl", "4e", 0, 0.694, 0.25], ["Cl", "8f", 0.1132, 0.3152, 0.1474], ["Cl", "8f", 0.1821, -0.021, 0.986]], "relaxed_in": "r²SCAN+U+rVV10 (U = 1.7 eV on Mn)", "starting_structure": "a calculated one from the Alexandria database"}, "values": {"magnetic_order": "antiferromagnetic", "kind_of_order_is_decided_in_this_method": true, "net_moment_μB_per_formula_unit": 0.0, "site_moments_μB": {"Mn": [4.35, -4.35]}, "list_of_orders": [{"order": "the ground state's order (spins opposed in all of the Mn–Mn pairs at 5.26 Å and all at 5.54 Å)", "energy_meV_per_magnetic_atom": -1.1}, {"order": "spins opposed in half of the Mn–Mn pairs at 5.26 Å and all at 5.54 Å", "energy_meV_per_magnetic_atom": -1.0}, {"order": "spins opposed in none of the Mn–Mn pairs at 5.26 Å and all at 5.54 Å", "energy_meV_per_magnetic_atom": -0.9}, {"order": "spins opposed in none of the Mn–Mn pairs at 5.26 Å and half at 5.54 Å", "energy_meV_per_magnetic_atom": -0.8}, {"order": "parallel spins", "energy_meV_per_magnetic_atom": 0}]}, "ground_state": {"method": "r²SCAN+U+rVV10", "program": "dft", "energy_above_hull_meV_per_atom": 92}, "notes_on_the_results": {"notes": ["By their coarse meshes of k-points, the list's energies can be several meV off.", "Spins are opposed in all of the Mn–Mn pairs at 5.26 Å and in all at 5.54 Å. The spins form alternating (001) layers, 4.3 Å apart.", "This is the lowest state found from 15 collinear starts. The list's distances and energies, per Mn, are from rougher runs with fewer k-points, on the structure relaxed from parallel spins. With the full k-points, and relaxed only where that promised a gain, this state lies 1.0 meV per Mn below parallel spins. Relaxing this order promised next to no gain, so its structure is the one to which the parallel start relaxed. The list leaves out further states, from −0.8 up."]}}